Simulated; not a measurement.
{"formula": "Ti3Mn2RuSi3", "space_group": "Amm2", "property": "relaxed structure and formation energy", "method": {"name": "r²SCAN", "program": "dft", "known_error": "On magnetic metals in our tests, it missed measured formation enthalpies by 0.08 eV per atom and volumes by 2% on average. Its competing phases and elements may have used any of our builds. Put on one zero, their energies agreed within 0.13 meV per atom in nine of ten, but about one magnetic run in fifty ended in another state."}, "notes": ["A learned potential took the relaxation's first steps, and DFT finished it. No distortion of lower symmetry was looked for, except any that an order of spins or orbitals brings, so the crystal may be unstable against one.", "The hull is built from a list of measured and predicted phases of these elements, in the same method. Most of those were relaxed by a learned potential and then loosely by DFT, which in a few left the potential's cell as it was.", "In our tests the cohesive energies of 22 transition metals missed by 0.4 eV per atom on average, and a compound carries its elements' errors in proportion.", "The states at the Fermi level are averaged over about 0.1 eV.", "A label such as Ti1 counts that element's sites, in the structure's order.", "Our list of phases has no other structure of this formula, so none was compared.", "r²SCAN can give a metal moments that are too large, or that the real one lacks, and can choose the wrong order."], "values": {"formation_energy_eV_per_atom": -0.722, "energy_above_hull_meV_per_atom": 30, "cohesive_energy_eV_per_atom": 5.26, "band_gap_eV": 0.0, "states_at_fermi_level_per_eV_per_atom": 0.48, "unenhanced_sommerfeld_coefficient_mJ_per_K2_per_mol_of_atoms": 1.12, "density_g_per_cm3": 5.88, "volume_Å3_per_atom": 13.77, "magnetic_order": "ferrimagnetic", "kind_of_order_is_decided_in_this_method": null, "net_moment_μB_per_formula_unit": 0.25, "dimensions_of_bonding": 3, "is_polar": true, "nearest_neighbours_Å": {"Mn–Si": 2.36, "Ru–Si": 2.37, "Ti–Si": 2.58}, "neighbours": {"Ti1": "5 Si (4 at 2.58 and 1 at 2.62 Å), 2 Ru at 2.81 Å, 4 Mn at 2.88 Å and 6 Ti (4 at 3.37 and 2 at 3.44 Å)", "Ti2": "5 Si (2 at 2.58, 2 at 2.60 and 1 at 2.73 Å), 4 Mn (2 at 2.72 and 2 at 2.90 Å), 2 Ru at 2.90 Å and 6 Ti (3 at 3.37, 2 at 3.40 and 1 at 3.44 Å)", "Mn": "4 Si (2 at 2.36, 1 at 2.46 and 1 at 2.47 Å), 6 Ti (2 at 2.72, 2 at 2.88 and 2 at 2.90 Å), 1 Ru at 2.85 Å and 1 Mn at 2.89 Å", "Ru": "4 Si (2 at 2.37 and 2 at 2.49 Å), 6 Ti (2 at 2.81 and 4 at 2.90 Å) and 2 Mn at 2.85 Å", "Si1": "4 Mn at 2.36 Å, 2 Ru at 2.37 Å and 3 Ti (1 at 2.62 and 2 at 2.73 Å)", "Si2": "2 Mn at 2.46 and 2.47 Å, 1 Ru at 2.49 Å and 6 Ti (4 at 2.58 and 2 at 2.60 Å)"}, "shortest_distances_of_other_pairs_Å": {"Ru–Ru": 3.37, "Si–Si": 3.37}, "lowest_mixture_of_other_formulas": [{"formula": "TiMnSi", "space_group": "P-62m", "share_of_atoms": 0.667, "formation_energy_eV_per_atom": -0.667, "structure_is_by_analogy": true}, {"formula": "TiRuSi", "space_group": "Ima2", "share_of_atoms": 0.333, "formation_energy_eV_per_atom": -0.924, "structure_is_from": "the Materials Project"}], "energy_above_that_mixture_meV_per_atom": 30}, "structure": {"cell": {"a": 3.369, "b": 11.249, "c": 6.54}, "sites": [["Ti", "2a", 0, 0, 0], ["Ti", "4d", 0, 0.2084, 0.3851], ["Mn", "4e", 0.5, 0.1286, 0.7194], ["Ru", "2b", 0.5, 0, 0.3433], ["Si", "2a", 0, 0, 0.5993], ["Si", "4e", 0.5, 0.1659, 0.091]], "relaxed_in": "r²SCAN", "before_relaxation": {"source": "a calculated one from the Open Quantum Materials Database", "space_group": "Amm2", "cell": {"a": 3.187, "b": 11.36, "c": 6.634}, "sites": [["Ti", "2a", 0, 0, 0], ["Ti", "4d", 0, 0.205, 0.4039], ["Mn", "4e", 0.5, 0.1291, 0.7355], ["Ru", "2b", 0.5, 0, 0.3507], ["Si", "2a", 0, 0, 0.6146], ["Si", "4e", 0.5, 0.1673, 0.104]]}}, "notes_on_the_results": {"notes": ["The formation energy is relative to ω-Ti (lower in r²SCAN than its usual form), antiferromagnetic δ-Mn (lower in r²SCAN than its usual form), hcp Ru and diamond Si."]}, "run_times": {"relaxation_and_ground_state": ["The learned potential PET-OMat, first guess at the structure, which DFT may not use (9 atoms): 9 s on 4 vCPUs (AMD EPYC).", "r²SCAN single point, 6 runs: from 20 s (9 atoms, 72 k-points, spin-polarised) to 37 s (9 atoms, 360 k-points, spin-polarised, light settings) on 4 vCPUs (AMD EPYC), summing to 2.6 min.", "r²SCAN single point, 19 runs (spin-polarised): from 14 s (9 atoms, 360 k-points, light settings) to 51 s (18 atoms, 396 k-points) on 16 vCPUs (AMD EPYC), summing to 8.4 min.", "r²SCAN relaxation, 5 runs (spin-polarised): from 21 s (9 atoms, 288 k-points, 8 steps) to 85 s (18 atoms, 180 k-points, 10 steps) on 16 vCPUs (AMD EPYC), summing to 3.9 min.", "r²SCAN single point, 2 runs (9 atoms, 360 k-points, spin-polarised, light settings): 63 to 83 s each on 4 vCPUs (AMD EPYC).", "r²SCAN single point with band energies (18 atoms, 396 k-points, bands at 170 k-points, spin-polarised): 1.9 min on 16 vCPUs (AMD EPYC).", "Together these used 4.1 vCPU-hours."]}}